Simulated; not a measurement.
{"series": "The residual resistivity of silicides with Ru on sites of the other element, about 6 for each 100 of all the crystal's sites", "what_changes": "the host", "about": "These values are gathered from the members' own records, and the series may have further members that aren't given here. A pair of members is compared in the methods that have both. The methods disagree on it if two put it in opposite orders, each by more than any stated margin, and it's otherwise too close to tell if one is within that margin. Signs are counted likewise. A percentage is null where the mean size is within the margin. Agreement between methods doesn't show that they're right.", "quantities": [{"quantity": "the residual resistivity, in µΩ·cm", "methods_and_checks": ["The Kubo–Greenwood formula on plane-wave DFT in VASP, with our own extrapolation from an added scattering rate η to none, in three random supercells of about 200 sites, with their atoms at rest after relaxations by a learned potential and then PBEsol. The cells' scatter leaves a value unsure by several per cent or more, in all the methods alike, so close members' order is unsure. We didn't calculate whether a crystal would hold so much disorder. We compared about 680 of our results with about 3 defects for each 100 sites, in PBEsol, with the dilute limit by another method and program, which they needn't match exactly. In hosts with ample carriers, about 530 defects with no spin gave a median of 0.99 times that limit, with four fifths between 0.78 and 1.22 times, and all between 0.3 and 2.5. Another 70 weak scatterers, whose limit is under 5 µΩ·cm, gave 0.8 to 2.3 times, and 34 that were run with spin 0.2 to 1.9. In semimetals and other hosts with few carriers, 46 gave 0.1 to 3.3 times. That leaves out the cases that we call unresolved and ten whose guests lay in another place, and no larger amount was compared. The functionals share these errors, so their spread is no bound on them. This method narrowly passed its lab check on crystals. r²SCAN (or PBEsol, for three with moments) was off by a factor of 1.32 on average, where our limit for passing is 1.35, against the measured residual resistivities of 21 crystals with 2 to 26% of vacancies or solutes. It gave 0.6 to 1.3 times the measured value, but 3.5 times for one nitride whose perfect crystal is unstable. It put in the right order all ten pairs that differ only in amount, and whose measured values differ by over 20%. None had interstitials or exchanged atoms, and none was of NiAl, TiN, Ru, Mo, Rh or Ir."], "members": [{"member": "NiSi (MnP type), with 6.2 for each 100 of all its sites, which is 12% of its Ni sites", "note": "A cell changed its shape by 6%, which a film's surroundings might not allow.", "r²SCAN": 87.6, "PBEsol": 84.2, "LDA": 84.0}, {"member": "TiSi2 (C54), with 6.2 for each 100 of all its sites, which is 19% of its Ti sites", "r²SCAN": 198.0, "PBEsol": 194.0, "LDA": 194.0}], "agreement": {"margin": 2.0, "all methods": {"on_each_member's_sign": {"agree": 2, "disagree": 0}, "on_each_pair's_order": {"agree": 1, "disagree": 0}}, "PBEsol against r²SCAN": {"on_each_member's_sign": {"agree": 2, "disagree": 0}, "on_each_pair's_order": {"agree": 1, "disagree": 0}, "mean_difference": -3.7, "mean_absolute_difference_as_percent_of_the_mean_size": 2.6, "mean_absolute_difference_in_changes_between_members_as_percent_of_their_mean_size": 0.5}, "LDA against r²SCAN": {"on_each_member's_sign": {"agree": 2, "disagree": 0}, "on_each_pair's_order": {"agree": 1, "disagree": 0}, "mean_difference": -3.8, "mean_absolute_difference_as_percent_of_the_mean_size": 2.7, "mean_absolute_difference_in_changes_between_members_as_percent_of_their_mean_size": 0.4}}}]}